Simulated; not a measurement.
{"formula": "K2ReBr2Cl4", "space_group": "C2/m", "property": "band gap", "method": {"name": "HSE06, without phonons or spin–orbit coupling", "program": "dft", "known_error": "In our one test on a magnet of a 4d or 5d metal HSE06's gap was about 2 eV wider than the measured one, and in 44 magnetic insulators of 3d metals it missed by 0.7 eV on average."}, "notes": ["Whether the gap is direct is judged in the zone of the magnetic cell, which is twice as large as the crystal's primitive cell and folds its bands.", "Excitations within a partly filled d shell can absorb light far below this gap.", "Spin–orbit coupling, which is left out, may change this gap.", "The remaining notes are on the crystal's structure and ground state.", "The magnetic orders were compared without spin–orbit coupling, which is strong on Re, and can change which is lowest.", "r²SCAN+rVV10 can choose the wrong magnetic order, or give one to a crystal that really has none."], "structure": {"cell": {"a": 12.241, "b": 6.957, "c": 7.043, "beta": 124.94}, "sites": [["K", "4i", 0.2492, 0, 0.7693], ["Re", "2a", 0, 0, 0], ["Br", "4i", 0.2485, 0, 0.2964], ["Cl", "8j", 0.0235, 0.2393, 0.788]], "relaxed_in": "r²SCAN+rVV10", "starting_structure": "a calculated one from the Alexandria database"}, "values": {"band_gap_eV": 2.86, "gap_type": "indirect", "least_direct_gap_eV": 3.01, "band_gap_with_spin_orbit_eV": null}, "ground_state": {"method": "r²SCAN+rVV10", "program": "dft", "energy_above_hull_meV_per_atom": 3, "band_gap_eV": 1.77, "band_gap_with_spin_orbit_eV": 1.59, "magnetic_order": "antiferromagnetic"}, "notes_on_the_results": {"notes": ["HSE06 with spin–orbit coupling isn't set up here for magnets. The change that the coupling makes in r²SCAN+rVV10 would leave a gap of 2.68 eV, but what it does to this partly filled shell there needn't hold in HSE06."]}, "run_times": {"this_property": ["HSE06 single point with band energies (18 atoms, 18 k-points, bands at 6 k-points, spin-polarised): 32 s on 16 vCPUs (AMD EPYC)."]}}